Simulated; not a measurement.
{"formula": "Na3LiPa2S6", "space_group": "C2/m", "property": "electric field gradients and quadrupole couplings", "method": {"name": "r²SCAN", "program": "dft", "known_error": "In our tests on 74 crystals, none a known magnet or with a U, 83 quadrupole couplings lay typically 10% from the measured ones, but small ones can be far off, and in four salts with nearly degenerate d orbitals Fe's Mössbauer splittings were mostly 1.6 to 3 times too large."}, "notes": ["The gradients are for atoms at rest. Vzz is the tensor's principal value of largest size. A coupling is the size of eQVzz/h, for the isotope's tabulated quadrupole moment Q (Stone, IAEA, INDC(NDS)-0833, 2021). A site's number counts its element's sites in the structure's order.", "Spin–orbit coupling is left out, which can move the gradients at and beside Pa. In our tests it moved some heavy elements' by next to nothing, and Bi's in Bi₂Se₃ by over half.", "The gradients are those of the magnetic state, whose order, uneven filling of the orbitals or slight distortion can give a site a gradient or an asymmetry that the structure's symmetry forbids. Where it makes a site's atoms differ, the largest is given. An NQR line leaves out the hyperfine field of that order, which would split it.", "The remaining notes are on the crystal's structure and ground state.", "Few compounds of Pa have been made, so a missing competing phase is likelier than usual.", "A partly filled 5f shell has several states in r²SCAN, and a calculation can end in one that is up to 0.1 eV per atom above the lowest, with another gap and another ranking of the magnetic orders.", "r²SCAN puts the filled 5f levels of protactinium too high and the empty ones too low, so the real gap may be much wider than r²SCAN's.", "With spin–orbit coupling a gap in r²SCAN is usually too narrow, so it needn't be nearer the real one than the gap without.", "r²SCAN can choose the wrong magnetic order, or give one to a crystal that really has none."], "caution": "Some of these results are doubtful; see the notes after them.", "values": {"sites": {"Na1": {"Vzz_1e21_V_per_m2": -0.44, "asymmetry": 0.01, "Vzz_axis": "at 12° to its shortest bond (to S)", "isotope": "23Na", "quadrupole_coupling_size_MHz": 1.11, "highest_NQR_line_MHz": 0.553}, "Na2": {"Vzz_1e21_V_per_m2": -0.24, "asymmetry": 0.82, "Vzz_axis": "at 43° to its shortest bond (to S)", "isotope": "23Na", "quadrupole_coupling_size_MHz": 0.597, "highest_NQR_line_MHz": 0.331}, "Li": {"Vzz_1e21_V_per_m2": 0.023, "asymmetry": 0.14, "isotope": "7Li", "quadrupole_coupling_size_MHz": 0.022, "highest_NQR_line_MHz": 0.011}, "Pa": {"Vzz_1e21_V_per_m2": null}, "S1": {"Vzz_1e21_V_per_m2": -0.88, "asymmetry": 0.77, "isotope": "33S", "quadrupole_coupling_size_MHz": 1.48, "highest_NQR_line_MHz": 0.812}, "S2": {"Vzz_1e21_V_per_m2": 0.96, "asymmetry": 0.95, "isotope": "33S", "quadrupole_coupling_size_MHz": 1.61, "highest_NQR_line_MHz": 0.919}}}, "structure": {"cell": {"a": 6.967, "b": 12.056, "c": 6.985, "beta": 109.41}, "sites": [["Na", "2a", 0, 0, 0], ["Na", "4g", 0, 0.3381, 0], ["Li", "2d", 0, 0.5, 0.5], ["Pa", "4h", 0, 0.1671, 0.5], ["S", "4i", 0.2338, 0, 0.7302], ["S", "8j", 0.2481, 0.3286, 0.7293]], "relaxed_in": "r²SCAN", "starting_structure": "a calculated one from the Alexandria database"}, "ground_state": {"method": "r²SCAN", "program": "dft", "energy_above_hull_meV_per_atom": 1, "magnetic_order": "antiferromagnetic"}, "notes_on_the_results": {"notes": ["In 10²¹ V/m², Vzz comes out as +8.96 (asymmetry 0.11) at Pa. That isn't given as a value, since the f shell may be partly filled, and this calculation can't be relied on for which of its orbitals are filled.", "Where the asymmetry is near 1, Vzz's sign and axis say little.", "The remaining notes are on the crystal's structure and ground state.", "The ground state's moments on protactinium are the spins alone, without the orbital moments that spin–orbit coupling brings. The real moments on protactinium, and their order, may be quite different, or they may vanish."]}, "run_times": {"this_property": ["r²SCAN single point with electric field gradients (12 atoms, 135 k-points, spin-polarised): 60 s on 16 vCPUs (Intel Xeon)."]}}